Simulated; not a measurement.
{"formula": "LaPd2Ga", "space_group": "Pnma", "property": "relaxed structure and formation energy", "method": {"name": "r²SCAN", "program": "our DFT code", "known_error": "On alloys and other crystals with few anions or none in our tests, it missed measured formation enthalpies by 0.05 eV per atom and volumes by 1.5% on average. Its competing phases and elements may have used one too. Put on one zero, their energies agreed within 0.13 meV per atom in nine of ten, but about one magnetic run in fifty ended in another state."}, "notes": ["A learned potential took the relaxation's first steps, and DFT finished it. No distortion of lower symmetry was looked for, except any that an order of spins or orbitals brings, so the crystal may be unstable against one.", "The hull is built from a list of measured and predicted phases of these elements, in the same method. Most of those were relaxed by a learned potential and then loosely by DFT, which in a few left the potential's cell as it was.", "In our tests the cohesive energies of 22 transition metals missed by 0.4 eV per atom on average, and a compound carries its elements' errors in proportion.", "The states at the Fermi level are averaged over about 0.1 eV."], "structure": {"cell": {"a": 7.686, "b": 7.039, "c": 5.871}, "sites": [["La", "4c", 0.0353, 0.25, 0.1542], ["Pd", "8d", 0.1742, 0.053, 0.5882], ["Ga", "4c", 0.3775, 0.25, 0.8452]], "relaxed_in": "r²SCAN", "before_relaxation": {"source": "a calculated one from the Materials Project", "space_group": "Pnma", "cell": {"a": 7.686, "b": 7.05, "c": 5.854}, "sites": [["La", "4c", 0.0351, 0.25, 0.1536], ["Pd", "8d", 0.1748, 0.053, 0.5871], ["Ga", "4c", 0.3777, 0.25, 0.8452]]}}, "values": {"formation_energy_eV_per_atom": -0.898, "energy_above_hull_meV_per_atom": 0, "cohesive_energy_eV_per_atom": 4.64, "band_gap_eV": 0.0, "states_at_fermi_level_per_eV_per_atom": 0.46, "unenhanced_sommerfeld_coefficient_mJ_per_K2_per_mol_of_atoms": 1.08, "density_g_per_cm3": 8.81, "volume_Å3_per_atom": 19.85, "magnetic_order": "none", "dimensions_of_bonding": 3, "is_polar": false, "nearest_neighbours_Å": {"Pd–Ga": 2.58, "La–Pd": 3.07}, "neighbours": {"La": "10 Pd at 3.07 to 3.76 Å, 3 Ga (1 at 3.17, 1 at 3.18 and 1 at 3.20 Å) and 4 La at 4.00 Å [2 more Ga at 3.75 Å]", "Pd": "3 Ga (1 at 2.58, 1 at 2.60 and 1 at 2.70 Å), 4 Pd (1 at 2.77, 1 at 2.97 and 2 at 3.25 Å) and 4 La at 3.07 to 3.41 Å", "Ga": "6 Pd (2 at 2.58, 2 at 2.60 and 2 at 2.70 Å) and 3 La (1 at 3.17, 1 at 3.18 and 1 at 3.20 Å)"}, "lowest_mixture_of_other_formulas": [{"formula": "La3Pd4Ga4", "space_group": "Immm", "share_of_atoms": 0.55, "formation_energy_eV_per_atom": -0.882, "structure_is_by_analogy": true}, {"formula": "La2Pd6Ga", "space_group": "R-3m", "share_of_atoms": 0.45, "formation_energy_eV_per_atom": -0.867, "structure_is_by_analogy": true}], "energy_above_that_mixture_meV_per_atom": -23}, "notes_on_the_results": {"notes": ["The formation energy is relative to double hcp La, fcc Pd (ferromagnetic in r²SCAN, unlike the real metal; the moments lower it by about 10 meV per atom) and α-Ga.", "An estimate puts this formula's other structure higher. It rests on a stored DFT result in ABINIT's r²SCAN, shifted by a fit to the scale of our DFT code's r²SCAN. Only the shift depends on a structure that a learned potential relaxed. The nearest is in space group P6_3/mmc, and is estimated to lie about 30 meV per atom higher.", "The relaxed crystal is itself among the listed phases, one from the Materials Project, and the Materials Project or the COD lists a sample in its space group.", "No lower state came from starting with parallel or opposed spins."]}, "run_times": {"relaxation_and_ground_state": ["Our DFT code, r²SCAN single point, 3 runs (16 atoms): from 17 s (108 k-points, light settings) to 24 s (36 k-points, spin-polarised) on 4 vCPUs (AMD EPYC), summing to 59 s.", "Our DFT code, r²SCAN single point, 9 runs: from 10 s (16 atoms, 120 k-points, spin-polarised, light settings) to 32 s (32 atoms, 54 k-points, spin-polarised, light settings) on 16 vCPUs (AMD EPYC), summing to 2.8 min.", "Our DFT code, r²SCAN relaxation (16 atoms, 120 k-points, 6 steps): 13 s on 16 vCPUs (AMD EPYC).", "Our DFT code, r²SCAN single point with band energies (16 atoms, 160 k-points, bands at 148 k-points): 25 s on 16 vCPUs (AMD EPYC).", "Together these used 58 vCPU-minutes."]}}